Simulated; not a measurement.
{"formula": "C4H12N14O2", "space_group": "P2_1/c", "property": "orbital make-up of the electronic states", "method": {"name": "r²SCAN+rVV10, with Löwdin's projections of the states", "program": "our DFT code", "known_error": "In our tests on 61 crystals, our DFT code and VASP agreed within 0.05 eV on a centre and 1 point on a share nine times in ten, but another choice of orbitals often changes a share by 10 to 60% of itself, and typically moves a centre by 0.1 eV, or by 0.3 for an early metal's d and 0.7 for a metal's p."}, "notes": ["Our DFT code projects the states on free atoms' orbitals, made orthogonal by Löwdin's method, and our own script averages over energy, so counts and shares are approximate.", "A shell's centre is the mean energy of the middle 80% of its filled states, over all its element's atoms, and its marks are the means around their 10% and 90% points. Its count includes its share of the bonds, so a formally empty shell has one too.", "Energies are from the valence-band top, and states are counted down to −12 eV. A shell may have gaps between its marks, so its centre is a mean and needn't be a level. Weight in a distant band can pull a mark far out, and the centre too.", "The shares of the highest filled and the lowest empty state are means over any states that are degenerate with them. Those within 0.3 eV can differ, since a flatter band nearby can outweigh that state.", "The rest of the states lies in shells that aren't named, such as most elements' outer s, or in no orbital, as between the atoms.", "The remaining notes are on the crystal's structure and ground state.", "In a crystal of molecules, the gap in r²SCAN+rVV10 was typically 35 to 45% narrower than by G₀W₀ in our tests."], "caution": "Some of these results are doubtful; see the notes after them.", "structure": {"cell": {"a": 3.471, "b": 17.162, "c": 9.432, "beta": 98.91}, "sites": [["C", "4e", 0.0154, 0.0234, 0.4385], ["C", "4e", 0.4707, 0.168, 0.9203], ["H", "4e", 0.2226, 0.1709, 0.7112], ["H", "4e", 0.2334, 0.2599, 0.803], ["H", "4e", 0.2941, 0.6837, 0.3726], ["H", "4e", 0.2824, 0.5695, 0.4928], ["H", "4e", 0.4755, 0.7312, 0.963], ["H", "4e", 0.4402, 0.0593, 0.8326], ["O", "4e", 0.3802, 0.1306, 0.5514], ["N", "4e", 0.0288, 0.5679, 0.2747], ["N", "4e", 0.1619, 0.121, 0.3085], ["N", "4e", 0.1235, 0.5077, 0.1988], ["N", "4e", 0.194, 0.0939, 0.4433], ["N", "4e", 0.262, 0.2011, 0.8055], ["N", "4e", 0.3985, 0.7113, 0.4649], ["N", "4e", 0.4531, 0.5923, 0.5798]], "relaxed_in": "r²SCAN+rVV10", "starting_structure": "a measured one from the Crystallography Open Database"}, "values": {"filled_shells": {"C 2p": {"electrons_per_atom": 1.9, "centre_eV": -6.34, "lower_mark_eV": -9.9, "upper_mark_eV": -1.9}, "H 1s": {"electrons_per_atom": 0.5, "centre_eV": -8.11, "lower_mark_eV": -10.8, "upper_mark_eV": -6.4}, "O 2p": {"electrons_per_atom": 4.6, "centre_eV": -3.01, "lower_mark_eV": -8.1, "upper_mark_eV": -0.3}, "N 2p": {"electrons_per_atom": 3.4, "centre_eV": -5.16, "lower_mark_eV": -10.0, "upper_mark_eV": -1.2}}, "shares_within_0.3_eV_of_the_valence_band_top_percent": {"O 2p": 52, "N 2p": 34, "C 2p": 13, "the rest": 2}, "shares_within_0.3_eV_of_the_conduction_band_bottom_percent": {"N 2p": 59, "C 2p": 25, "O 2p": 12, "H 1s": 1, "the rest": 4}, "shares_of_the_highest_filled_state_percent": {"O 2p": 50, "N 2p": 33, "C 2p": 16, "the rest": 1}, "shares_of_the_lowest_empty_state_percent": {"N 2p": 59, "C 2p": 26, "O 2p": 9, "H 1s": 2, "the rest": 5}}, "ground_state": {"method": "r²SCAN+rVV10", "program": "our DFT code", "energy_above_hull_meV_per_atom": 236, "magnetic_order": "none"}, "notes_on_the_results": {"notes": ["What a shell has below the lowest energy that is counted, as in the 2s bands of N, O and F, is left out, so its count can be short. That limit may run through a band here, so the marks and centres of H 1s and N 2p may depend on it.", "The remaining notes are on the crystal's structure and ground state.", "Its volume ends 5% smaller than in the measured structure from which it began. The calculation leaves out thermal and zero-point expansion."]}, "run_times": {"this_property": ["Our DFT code, r²SCAN+rVV10 single point with density of states (64 atoms, 63 k-points, 384-point k-mesh for the density of states): 3.6 min on 16 vCPUs (Intel Xeon)."]}}